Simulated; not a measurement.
{"formula": "LaCrIrO6", "space_group": "P-31c", "property": "magnetic ground state among collinear orders", "method": {"name": "r²SCAN+U (U = 1 eV on Cr)", "program": "dft", "known_error": "On oxides and halides with a U in our tests, it told rightly whether a magnet has a net moment or is an antiferromagnet in 158 of 184, missed measured ordered moments by 0.3 μB on average, and gave an order to 10 of 11 that really have none."}, "notes": ["The moments are spins alone, and a site's is that within a sphere whose radius is about 0.4 of its atom's shortest bond. That holds only a third to three quarters of a 4d or 5d ion's spin.", "The values with spin–orbit coupling rest on a further run, with no atom moved and the spins started along c. All the others leave it out.", "The magnetic orders were compared without spin–orbit coupling, which is strong on Ir, and can change which is lowest."], "caution": "Some of these results are doubtful; see the notes after them.", "values": {"magnetic_order": "antiferromagnetic", "kind_of_order_is_decided_in_this_method": true, "net_moment_μB_per_formula_unit": 0.0, "site_moments_μB": {"Cr": [2.22, -2.22], "Ir": [1.01, -1.01], "O": [0.17, -0.17]}, "with_spin_orbit": {"sizes_of_spin_moments_μB": {"Cr": 2.21, "Ir": 0.94, "O": 0.16}}, "without_it_on_the_same_k_points": {"sizes_of_spin_moments_μB": {"Cr": 2.22, "Ir": 1.01, "O": 0.17}}, "list_of_orders": [{"order": "the ground state's order (spins opposed in all of the Cr–Ir pairs at 2.97 Å and none at 5.22 Å)", "energy_meV_per_magnetic_atom": -177}, {"order": "spins opposed in all of the Cr–Ir pairs at 2.97 Å and half at 5.22 Å", "energy_meV_per_magnetic_atom": -175}, {"order": "Cr opposed to Ir (spins opposed in all of the Cr–Ir pairs at 2.97 Å and all at 5.22 Å)", "energy_meV_per_magnetic_atom": -174}, {"order": "spins opposed in 2/3 of the Cr–Ir pairs at 2.97 Å and all at 5.22 Å", "energy_meV_per_magnetic_atom": -131}, {"order": "parallel spins", "energy_meV_per_magnetic_atom": 0}]}, "structure": {"cell": {"a": 5.145, "c": 10.314}, "sites": [["La", "2b", 0, 0, 0], ["Cr", "2c", "1/3", "2/3", 0.25], ["Ir", "2d", "2/3", "1/3", 0.25], ["O", "12i", 0.0024, 0.3732, 0.6466]], "relaxed_in": "r²SCAN+U (U = 1 eV on Cr)", "starting_structure": "a calculated one from the Open Quantum Materials Database"}, "ground_state": {"method": "r²SCAN+U", "program": "dft", "energy_above_hull_meV_per_atom": 58}, "notes_on_the_results": {"notes": ["By their coarse meshes of k-points, the list's energies can be several meV off.", "Spins are opposed in all of the Cr–Ir pairs at 2.97 Å. The spins form alternating (100) layers, 1.5 to 3.0 Å apart.", "This is the lowest state found from 15 collinear starts. The list's distances and energies, per Cr or Ir atom, are from rougher runs with fewer k-points, on the structure relaxed from parallel spins. With the two compared states relaxed and with the full k-points, this state lies 206 meV per Cr or Ir atom below parallel spins. The list leaves out further states, from −130 up. In the list, the state at 0 is a metal.", "The crystal has moments on Ir, which has no U, and in our tests on such compounds the gap in r²SCAN+U was typically a third of HSE06's."]}}